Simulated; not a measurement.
{"formula": "Mg3TeO6", "space_group": "R-3", "property": "point defect", "of": {"defect": "F on O's site", "site": ["O", "18f", 0.0291, 0.2017, 0.4006]}, "method": {"name": "r²SCAN supercell at one k-point, searched from several starting structures in PBEsol, corrected for its size, and set against HSE06's band edges", "program": "VASP 6.6.1, with our DFT code for the band edges and the permittivity, and pydefect 0.10.1 for the correction", "known_error": "Twenty donors' levels were 0.15 eV from measured ones on average, but the seven deeper than 0.1 eV were 0.4 off and the worst 1.4; formation energies were 0.5 eV off for Schottky and Frenkel pairs, nearly all in halides, and a like calculation of neutral oxygen vacancies was 0.8 eV off."}, "notes": ["Charges from +1 to −1 were calculated, in a supercell of 80 atoms whose images lie 10.3 Å apart. There, at one mean-value k-point, away from Γ, VASP relaxed twelve defect structures with PBEsol, and then, with r²SCAN, the best at each charge that the defect held. A relaxation stops, often at its first step in the second functional, once it is predicted to gain under 4 meV more in the first or 8 meV in the second, and that gain is counted. One that runs out of steps may have up to 50 meV left. The size correction (after Kumagai and Oba) uses a static permittivity of 7.6 to 9.2 by axis. Of two sites it is on the one that is lowest at a charge of +1, by 0.19 eV in PBEsol. Its other charges were started only there, and on another site its levels may differ.", "The remaining notes are on the crystal's structure and ground state.", "The gap in r²SCAN is typically 20 to 30% too narrow, by our tests."], "caution": "Some of these results are doubtful; see the notes after them.", "structure": {"cell": {"a": 8.6, "c": 10.323}, "sites": [["Mg", "18f", 0.0404, 0.2654, 0.2111], ["Te", "3a", 0, 0, 0], ["Te", "3b", 0, 0, 0.5], ["O", "18f", 0.025, 0.1857, 0.8844], ["O", "18f", 0.0291, 0.2017, 0.4006]], "relaxed_in": "r²SCAN", "starting_structure": "a calculated one from the Materials Project"}, "values": {"host_band_gap_eV": 5.1, "stable_charges": [1, -1], "further_charges_may_be_stable": true, "transition_levels": [{"charges": "+1/-1", "above_valence_band_eV": 3.84, "below_conduction_band_eV": 1.26}], "formation_energy_with_fermi_level_at_valence_band_top_eV": {"+1": -1.94, "0": 1.9, "-1": 5.74}, "formation_energy_with_fermi_level_in_mid_gap_eV": 0.61, "growth_for_these_energies": {"favours_the_defect": "most", "chemical_potentials_from_elements_at_0_K_eV": {"F": -3.63, "O": -1.77}, "in_equilibrium_with": ["elemental Te", "solid MgF₂ from the Materials Project"]}, "capture_of_a_carrier": {"charge_before": -1, "captures": "hole", "zero_phonon_line_eV": 3.83, "relaxation_energy_eV": 1.38, "mean_phonon_energy_meV": 61, "huang_rhys_factor": 22.7, "classical_barrier_to_nonradiative_capture_eV": 1.08, "emission_peak_if_radiative_eV": 2.45, "emission_width_at_300_K_eV": 0.75}}, "ground_state": {"method": "r²SCAN", "program": "our DFT code", "energy_above_hull_meV_per_atom": 0, "magnetic_order": "none"}, "notes_on_the_results": {"notes": ["Aligned by the mean electrostatic potential, HSE06's valence-band top lies 0.86 eV below r²SCAN's, and its conduction-band bottom 0.29 eV above r²SCAN's, whose gap is 3.95 eV with the supercell's settings. These values leave out spin–orbit coupling, which hardly changes the ground state's gap. Unless it is said below, a deep level stays put while those edges move, so its depth changes by that edge's shift.", "The level (+1/−1) takes more than one electron at once, but there the charge 0 lies 0.01 eV higher, so near that a negative U isn't shown.", "At a charge of +1, it has 3 Mg at 2.07 to 2.45 Å and 1 Te at 2.12 Å, where O had 1 Te at 1.92 Å and 3 Mg at 2.02 to 2.27 Å. At a charge of −1, it has 3 Mg at 1.94 to 2.15 Å, where O had 1 Te at 1.92 Å and 3 Mg at 2.02 to 2.27 Å (of which 1 Te is now 2.64 Å away), and lies 0.8 Å off the site.", "At a charge of −1 the defect can capture a hole from the valence-band top, which frees 3.83 eV. The atoms then move, by 2.9 amu^½ Å in mass-weighted distance, and give 1.38 eV to phonons, so the emission peaks at 2.45 eV. Of that relaxation, 0.40 eV is the correction for the cell's size, mostly for the ions' polarisation beyond it. The motion and its forces are only those within the cell. By the forces that set off that motion, the phonons' mean energy is 61 meV, and so the Huang–Rhys factor is 23. That makes the band 0.68 eV wide at half its height in the cold, and 0.75 eV at 300 K. The two states' parabolas cross 1.1 eV up, which is the classical barrier to capture without light. Any error in HSE06's gap passes into these energies. This capture is at the level (0/−1), 3.83 eV above the valence-band top and 1.27 eV below the conduction-band bottom. That isn't among the levels above, since the state at a charge of 0 misses being stable by 0.01 eV where it comes nearest. In that state, with one unpaired electron and 89% of the atoms' spin on one Te and four O, it has 3 Mg at 1.97 to 2.18 Å, where O had 1 Te at 1.92 Å and 3 Mg at 2.02 to 2.27 Å (of which 1 Te is now 2.47 Å away), and lies 0.5 Å off the site. Stiff modes rule the phonons' mean energy, so the Huang–Rhys factor is a lower bound. The hole is taken from its band's edge, though by this method it first traps itself in this crystal, by 0.80 eV, which would lower the zero-phonon line by as much. In our tests in GaN, this method's emission peaks were 0.15 to 0.9 eV too low.", "F₂ and O₂ are taken as no richer than at 1000 K and 1 bar, and all else is at 0 K. With the Fermi level less than 1.94 eV above the valence-band top its energy is below zero, so it would form until it had pushed the Fermi level back.", "Only the nearest neighbours are listed, so longer bonds may be left out. HSE06 often makes so wide a gap too narrow, by a few tenths of an eV or, in the widest, by over 2 eV, so levels may lie further from one edge or both than is given, and one just inside the true gap may be missed. The edges' error also passes into the formation energies of charged states, and of those with a shallow or localised carrier.", "The remaining notes are on the crystal's structure and ground state.", "Learned potentials relaxed some other structures of this formula and put them higher, and DFT didn't calculate them, so one may still be lower."]}, "run_times": {"this_property": ["Our DFT code, r²SCAN single point (20 atoms, 54 k-points): 5 s on 4 vCPUs (AMD EPYC 9R45).", "Our DFT code, HSE06 single point with band energies (20 atoms, 3×3×3 k-mesh, bands at 2 k-points): 34 s on 16 vCPUs (AMD EPYC).", "Our DFT code, r²SCAN single point with band energies (20 atoms, 108 k-points, bands at 4 k-points): 10 s on 4 vCPUs (AMD EPYC).", "Our DFT code, r²SCAN DFPT Γ-point phonons, permittivity and Born charges with their ground state (20 atoms, 54 k-points, further k-points of its own for the field's response): 30 s on 16 vCPUs (AMD EPYC).", "pydefect, finite-size charge corrections, 12 runs: 2 to 3 s each on 4 vCPUs (AMD EPYC), summing to 25 s.", "Its runs, timed or not, include those on the perfect crystal, and any on an element, but not those behind its hull of competing phases."]}}